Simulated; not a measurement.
{"formula": "Na2AgPaTe4", "space_group": "P2/m", "property": "refractive index and optical absorption", "method": {"name": "r²SCAN+rVV10 by independent particles, moved to HSE06's gap, without excitons, local fields, phonons or spin–orbit coupling", "program": "dft", "known_error": "In our tests on 54 crystals with direct gaps over 1.2 eV, it missed the refractive index measured below the gap by 3% on average, while Abbe numbers were about a quarter too high, and absorption near the edge was often only half the measured."}, "notes": ["The onsets share the error of HSE06's gap. In our three tests on gaps that end in an empty f level, HSE06 without spin–orbit coupling lay 0 to 1.1 eV above the measured optical gap.", "Coordinates of k are in the reciprocal axes of the conventional cell.", "The remaining notes are on the crystal's structure and ground state.", "Few compounds of Pa have been made, so a missing competing phase is likelier than usual.", "The ground state's two gaps alone don't show whether spin–orbit coupling has inverted the bands.", "r²SCAN+rVV10 puts Cu's and Ag's filled d levels too high, so such a compound's gap is typically 0.6 to 1.1 eV too narrow, and can close.", "With spin–orbit coupling a gap in r²SCAN+rVV10 is usually too narrow, unless the bands are inverted, so it needn't be nearer the real one than the gap without."], "caution": "Some of these results are doubtful; see the notes after them.", "values": {"refractive_index_at_long_wavelengths": 3.05, "electronic_permittivity": 9.32, "refractive_index_at_589_nm": 2.79, "refractive_index_at_589_nm_by_polarisation": {"along a": 2.69, "along b": 2.79, "perpendicular to the ab plane": 3.05}, "birefringence_at_long_wavelengths": 0.605, "birefringence_at_589_nm": 0.357, "abbe_number": null, "onset_of_direct_absorption_at_1_per_μm_eV": 1.08, "onset_above_band_gap_eV": 0.14, "onset_of_direct_absorption_at_10_per_μm_eV": 1.39, "direct_absorption_at_589_nm_per_μm": 21, "efficiency_of_an_ideal_solar_cell_0.5_μm_thick_by_direct_absorption_percent": 26.5}, "structure": {"cell": {"a": 7.335, "b": 4.441, "c": 7.801, "beta": 109.01}, "sites": [["Na", "1a", 0, 0, 0], ["Na", "1e", 0.5, 0.5, 0], ["Ag", "1f", 0, 0.5, 0.5], ["Pa", "1g", 0.5, 0, 0.5], ["Te", "2m", 0.2474, 0, 0.7262], ["Te", "2n", 0.2594, 0.5, 0.2652]], "relaxed_in": "r²SCAN+rVV10", "starting_structure": "a calculated one from the Alexandria database"}, "ground_state": {"method": "r²SCAN+rVV10", "program": "dft", "energy_above_hull_meV_per_atom": 64, "magnetic_order": "none"}, "notes_on_the_results": {"notes": ["Every transition is moved up by 0.67 eV, which makes the least direct gap 1.00 eV, as in HSE06. The band gap in HSE06 is 0.94 eV, and without phonons nothing is absorbed between the two.", "The transition across r²SCAN+rVV10's least direct gap, at the zone-boundary point k = (0.5, 0.5, −0.5), is weak: its Kane energy 2|p|²/m is 0.04 eV, as a mean over polarisations. The first transition at that point whose mean Kane energy is 1 eV or more lies 2.92 eV higher.", "Some polarisation reaches 1 per μm at 1.01 eV, and at 1.29 eV all of them do, a spread of 0.28 eV. The first polarisation lies at 18° from a and the last perpendicular to the ab plane, 74° apart.", "Up to 8 eV, the mean ε₂, smoothed by 0.1 eV, has peaks of 6.7 at 1.8 eV, 7.8 at 4.1 eV and 9.9 at 6.0 eV.", "Light of 589 nm lies above the direct gap, so the index there is the real part of a complex one, which we haven't tested and which can change fast with the wavelength. The mean index doesn't rise from 656 nm to 486, where it is 2.92 and 2.82, so it has no Abbe number.", "Sunlight (AM1.5G) offers 51.2 mA/cm² above the band gap of 0.94 eV, of which a film 500 nm thick on a mirror, with no reflection at its front, absorbs 44.1 by direct transitions. With only the radiative loss of a perfect absorber with that gap, a film's efficiency would be 26.5%. That is as uncertain as the absorption near the edge.", "The shift exceeds the gap that it corrects, so the strength of the absorption near the edge is uncertain. If p, d or f levels of Pa and Te form a band edge, spin–orbit coupling mixes them, which can brighten a weak or forbidden transition, though not one that parity forbids, and can shrink the spread between polarisations. r²SCAN+rVV10 misplaces the f levels of Pa, so the transitions from or to them are unreliable.", "Spin–orbit coupling, which is left out, narrows the least direct gap by 0.18 eV, and may move the onsets by as much."]}, "run_times": {"this_property": ["HSE06 single point with band energies (8 atoms, 72 k-points, bands at 6 k-points): 2.5 min on 16 vCPUs (Intel Xeon).", "HSE06 single point (8 atoms, 72 k-points): 1.9 min on 16 vCPUs (Intel Xeon).", "r²SCAN+rVV10 single point with independent-particle optics (8 atoms, 140 k-points, 70-point k-mesh for the optics, 112 bands, k·p interpolation between the k-points): 2.4 min on 4 vCPUs (Intel Xeon).", "r²SCAN+rVV10 single point with independent-particle optics (8 atoms, 140 k-points, 1 k-point for the optics, 23 empty bands): 73 s on 4 vCPUs (Intel Xeon).", "Together these used 84 vCPU-minutes."]}}